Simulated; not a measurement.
{"formula": "AgInMo2O8", "space_group": "P-3m1", "property": "orbital make-up of the electronic states", "method": {"name": "r²SCAN, with Löwdin's projections of the states", "program": "our DFT code", "known_error": "In our tests on 61 crystals, our DFT code and VASP agreed within 0.05 eV on a centre and 1 point on a share nine times in ten, but another choice of orbitals often changes a share by 10 to 60% of itself, and typically moves a centre by 0.1 eV, or by 0.3 for an early metal's d and 0.7 for a metal's p."}, "notes": ["Our DFT code projects the states on free atoms' orbitals, made orthogonal by Löwdin's method, and our own script averages over energy, so counts and shares are approximate.", "A shell's centre is the mean energy of the middle 80% of its filled states, over all its element's atoms, and its marks are the means around their 10% and 90% points. Its count includes its share of the bonds, so a formally empty shell has one too.", "What a shell has below the lowest energy that is counted, as in the 2s bands of N, O and F, is left out, so its count can be short.", "Energies are from the valence-band top, and states are counted down to −12 eV, or −17 for In 5s. A shell may have gaps between its marks, so its centre is a mean and needn't be a level. Weight in a distant band can pull a mark far out, and the centre too.", "The shares of the highest filled and the lowest empty state are means over any states that are degenerate with them. Those within 0.3 eV can differ, since a flatter band nearby can outweigh that state.", "The rest of the states lies in shells that aren't named, such as most elements' outer s, or in no orbital, as between the atoms. Most metals' empty p shells aren't projected on, so their neighbours' counts and shares take in part of that weight.", "These states are calculated without spin–orbit coupling, which would split In 5p.", "The remaining notes are on the crystal's structure and ground state.", "r²SCAN puts Cu's and Ag's filled d levels too high, so such a compound's gap is typically 0.8 to 1.5 eV too narrow, and can close."], "caution": "The crystal's structure or ground state is in some doubt; see the notes after the results.", "values": {"filled_shells": {"Ag 4d": {"electrons_per_atom": 9.9, "centre_eV": -0.9, "lower_mark_eV": -2.5, "upper_mark_eV": 0.0}, "In 5s": {"electrons_per_atom": 0.4, "centre_eV": -6.4, "lower_mark_eV": -6.5, "upper_mark_eV": -4.2}, "In 5p": {"electrons_per_atom": 0.7, "centre_eV": -4.67, "lower_mark_eV": -5.5, "upper_mark_eV": -2.1}, "Mo 4d": {"electrons_per_atom": 3.4, "centre_eV": -4.33, "lower_mark_eV": -5.4, "upper_mark_eV": -3.1}, "O 2p": {"electrons_per_atom": 4.8, "centre_eV": -2.71, "lower_mark_eV": -5.0, "upper_mark_eV": -1.1}}, "shares_within_0.3_eV_of_the_valence_band_top_percent": {"Ag 4d": 63, "O 2p": 34, "Mo 4d": 1, "the rest": 2}, "shares_within_0.3_eV_of_the_conduction_band_bottom_percent": {"Mo 4d": 50, "O 2p": 27, "In 5s": 5, "In 5p": 2, "the rest": 16}, "shares_of_the_highest_filled_state_percent": {"Ag 4d": 63, "O 2p": 34, "Mo 4d": 1, "the rest": 2}, "shares_of_the_lowest_empty_state_percent": {"Mo 4d": 51, "O 2p": 22, "In 5p": 6, "the rest": 21}}, "structure": {"cell": {"a": 5.83, "c": 6.509}, "sites": [["Ag", "1a", 0, 0, 0], ["In", "1b", 0, 0, 0.5], ["Mo", "2d", "1/3", "2/3", 0.21], ["O", "2d", "1/3", "2/3", 0.9472], ["O", "6i", 0.1653, 0.8347, 0.2959]], "relaxed_in": "r²SCAN", "starting_structure": "a calculated one from the Alexandria database"}, "ground_state": {"method": "r²SCAN", "program": "our DFT code", "energy_above_hull_meV_per_atom": 27, "magnetic_order": "none"}, "notes_on_the_results": {"notes": ["The remaining notes are on the crystal's structure and ground state.", "Another structure of this formula, one from the Materials Project in space group C2, lies 7 meV per atom below the crystal."]}, "run_times": {"this_property": ["Our DFT code, r²SCAN single point with density of states (12 atoms, 100 k-points, 1,089-point k-mesh for the density of states): 9 s on 16 vCPUs (AMD EPYC)."]}}